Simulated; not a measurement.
{"formula": "C9H11MnN9O2", "space_group": "C2/c", "property": "electronic permittivity and Born charges", "method": {"name": "HSE06 perturbation theory, with the ions held, on the structure from r²SCAN+rVV10, in its magnetic order", "program": "dft", "known_error": "In our tests of HSE06 on 15 magnetic insulators, beside four in which it gave no value or didn't finish, the electronic permittivity was typically 6% from the measured one, and no crystal's mean error was much over 10%, except in two compounds of Eu, whose values were 20 and 51% too high, but no tested crystal was molecular or hydrogen-bonded or was made of layers or chains."}, "notes": ["The indices and the reflectance, at normal incidence, hold well below the gap and above the vibrations, and the polarisability is by Clausius and Mossotti's relation. A single permittivity is a mean over directions, and the single index and the reflectance follow from the mean electronic permittivity. The principal indices are listed lowest first, and the birefringence is their spread.", "Tensors have x along a and y in the plane of a and b, and a Born tensor is that of the atom at its site's listed position, with a row for each direction of the field. An element's sites are numbered in the structure's order.", "The structure's stability wasn't tested in HSE06.", "The remaining notes are on the crystal's structure and ground state.", "r²SCAN makes azides too stable beside N₂. So an azide can seem stable though the real one would release energy by giving off N₂.", "Without a U, the gap in r²SCAN+rVV10 of a compound with moments on an open d shell can be several times too narrow.", "r²SCAN+rVV10 can choose the wrong magnetic order, or give one to a crystal that really has none."], "caution": "The crystal's structure or ground state is in some doubt; see the notes after the results.", "values": {"electronic_permittivity": 3.0, "refractive_index": 1.73, "principal_refractive_indices": [1.539, 1.675, 1.958], "birefringence": 0.419, "reflectance_below_the_gap": 0.072, "electronic_polarisability_Å3_per_formula_unit": 29.3, "electronic_permittivity_tensor": [[2.8, 0, 0], [0, 3.84, 0], [0, 0, 2.37]], "born_charges_e": [{"site": "Mn", "mean": 2.29, "tensor": [[1.71, 0, -0.13], [0, 2.84, 0], [0.06, 0, 2.32]]}, {"site": "C1", "mean": 0.29, "tensor": [[0.42, 0, 0.01], [0, 0.42, 0], [0.04, 0, 0.04]]}, {"site": "C2", "mean": 0.41, "tensor": [[0.26, -0.74, -0.06], [-0.22, 0.79, 0.04], [-0.01, 0, 0.18]]}, {"site": "C3", "mean": -0.37, "tensor": [[-0.34, 0.56, 0.01], [0.19, -0.6, -0.02], [-0.02, -0.01, -0.16]]}, {"site": "C4", "mean": 0.4, "tensor": [[0.87, 0.31, 0.04], [0.06, 0.15, -0.11], [0.01, 0.03, 0.17]]}, {"site": "C5", "mean": -0.2, "tensor": [[-0.37, -0.07, 0.03], [-0.05, -0.29, 0.02], [-0.01, -0.04, 0.05]]}, {"site": "O", "mean": -1.19, "tensor": [[-1.14, 0.4, 0.02], [0.99, -2.0, -0.28], [0.08, -0.14, -0.41]]}, {"site": "N1", "mean": -0.69, "tensor": [[-0.71, 0, 0.04], [0, -0.95, 0], [-0.03, 0, -0.41]]}, {"site": "N2", "mean": -1.56, "tensor": [[-0.65, -0.33, -0.07], [-0.11, -2.8, -0.57], [-0.18, -0.7, -1.23]]}, {"site": "N3", "mean": 1.3, "tensor": [[0.06, 0.58, 0.25], [0.52, 3.34, 1.47], [0.22, 1.56, 0.51]]}, {"site": "N4", "mean": -1.03, "tensor": [[-0.38, -0.32, -0.14], [-0.27, -2.13, -0.74], [-0.1, -0.83, -0.58]]}, {"site": "N5", "mean": 0.06, "tensor": [[-0.04, -0.65, -0.1], [-1.38, 0.55, 0.13], [-0.11, 0.08, -0.32]]}, {"site": "H1", "mean": 0.2, "tensor": [[0.12, 0, -0.03], [0, 0.32, 0], [-0.07, 0, 0.15]]}, {"site": "H2", "mean": 0.14, "tensor": [[0.05, -0.07, 0.02], [-0.08, 0.18, 0], [0.01, -0.01, 0.18]]}, {"site": "H3", "mean": 0.69, "tensor": [[0.49, 0.15, 0.06], [0.71, 1.24, 0.21], [0.07, 0.11, 0.35]]}, {"site": "H4", "mean": 0.09, "tensor": [[0.13, -0.01, -0.01], [-0.05, 0.12, 0.12], [-0.03, 0.09, 0.04]]}, {"site": "H5", "mean": 0.08, "tensor": [[0.1, -0.01, 0.04], [-0.05, 0.09, -0.13], [0.05, -0.07, 0.04]]}, {"site": "H6", "mean": 0.12, "tensor": [[0.17, 0.09, -0.01], [0.09, 0.06, 0.01], [0.02, 0.03, 0.14]]}]}, "structure": {"cell": {"a": 17.115, "b": 11.692, "c": 6.374, "beta": 106.22}, "sites": [["Mn", "4e", 0, 0.0697, 0.25], ["C", "4e", 0, 0.5015, 0.25], ["C", "8f", 0.0679, 0.323, 0.2527], ["C", "8f", 0.0706, 0.442, 0.2567], ["C", "8f", 0.1386, 0.2533, 0.2446], ["C", "8f", 0.2174, 0.3079, 0.2494], ["O", "8f", 0.1855, 0.0766, 0.2037], ["N", "4e", 0, 0.2654, 0.25], ["N", "8f", 0.0619, 0.0783, 0.6154], ["N", "8f", 0.0796, 0.1725, 0.6913], ["N", "8f", 0.0968, 0.2628, 0.7592], ["N", "8f", 0.123, 0.1457, 0.2235], ["H", "4e", 0, 0.5939, 0.25], ["H", "8f", 0.126, 0.4877, 0.2604], ["H", "8f", 0.1557, 0.0031, 0.1712], ["H", "8f", 0.21, 0.3607, 0.1034], ["H", "8f", 0.2375, 0.3637, 0.3922], ["H", "8f", 0.2363, 0.2559, 0.7475]], "relaxed_in": "r²SCAN+rVV10", "starting_structure": "a measured one from the Crystallography Open Database"}, "ground_state": {"method": "r²SCAN+rVV10", "program": "dft", "energy_above_hull_meV_per_atom": 364, "magnetic_order": "ferromagnetic", "kind_of_order_is_decided_in_this_method": false}, "notes_on_the_results": {"notes": ["The remaining notes are on the crystal's structure and ground state.", "The magnetic order is undecided, since the lowest states are too close to rank with confidence."]}, "run_times": {"this_property": ["HSE06 single point (64 atoms, 9 k-points, spin-polarised): 71 s on 16 vCPUs (Intel Xeon).", "HSE06 DFPT permittivity and Born charges with their ground state (64 atoms, 9 k-points, further k-points of its own for the field's response, spin-polarised): 10 min on 32 vCPUs (Intel Xeon).", "Together these used 5.6 vCPU-hours."]}}